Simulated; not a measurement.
{"formula": "Cd3BeSe4", "space_group": "P-43m", "property": "surface energy and band edges", "of": {"face": "(1 1 0)", "terminations": ["Se, with 2 Cd at 0.22 Å beneath it as cut", "CdBeSe2, with Se at 1.85 Å beneath it as cut"]}, "method": {"name": "r²SCAN+rVV10 on a slab, with HSE06 for the band edges that are marked so", "program": "dft", "known_error": "In our tests on ten faces, ionisation energies were on average 0.4 eV off in HSE06 and 0.8 in r²SCAN, and up to 1.1 and 1.7 too low (MgO), and seven faces' affinities 0.3 and 0.4 eV off on average, and up to 0.9 and 1.2; the surface energy is untested."}, "notes": ["The cut breaks 6.2 Cd–Se (2.64 Å) and 2.1 Be–Se (2.27 Å) bonds per nm², for the two new faces together.", "The slab's two sides differ, so its energy and stress are their means, and any pair of numbers is in the order of the terminations.", "The slab is bare and stoichiometric. A learned potential (PET-OMat) chose its cut and starting positions, from which r²SCAN+rVV10 relaxed it, with its middle held. A reconstruction may have been missed.", "The remaining notes are on the crystal's structure and ground state.", "The gap in r²SCAN+rVV10 is typically 20 to 30% too narrow, by our tests."], "structure": {"cell": {"a": 5.855}, "sites": [["Cd", "3c", 0, 0.5, 0.5], ["Be", "1a", 0, 0, 0], ["Se", "4e", 0.2238, 0.2238, 0.2238]], "relaxed_in": "r²SCAN+rVV10", "starting_structure": "a calculated one from the Alexandria database", "slab": {"atoms": 40, "thickness_A": 20.7, "surface_cell": {"a": 5.85, "b": 8.28, "gamma": 90.0}}}, "values": {"mean_surface_energy_J_per_m2": 0.49, "ionisation_energy_eV": [6.01, 6.15], "electron_affinity_eV": [4.38, 4.52], "ionisation_energy_hse06_eV": [6.27, 6.42], "electron_affinity_hse06_eV": [4.14, 4.29], "mean_tensile_surface_stress_averaged_over_directions_N_per_m": 0.3, "outer_atoms_move_out_from_slab_middle_A": [{"Se": 0.11}, {"Cd": -0.43, "Be": -0.51, "Se": 0.2}]}, "ground_state": {"method": "r²SCAN+rVV10", "program": "dft", "energy_above_hull_meV_per_atom": 37, "magnetic_order": "none"}, "run_times": {"this_property": ["The learned potential PET-OMat, first guess at the structure, which DFT may not use (8 atoms): 10 s on 4 vCPUs (AMD EPYC).", "The learned potential PET-OMat, screening and relaxations of candidate slabs, 3 runs (at most 128 atoms): from 57 s (1 face) to 4.1 min (9 faces) on 16 vCPUs (AMD EPYC), summing to 6.4 min.", "r²SCAN+rVV10 single point, 12 runs (cell with vacuum): from 11 s (32 atoms, 16 k-points) to 2.9 min (48 atoms, 50 k-points) on 16 vCPUs (AMD EPYC), summing to 9.6 min.", "r²SCAN+rVV10 single point, 9 runs: from 8 s (8 atoms, 72 k-points) to 51 s (8 atoms, 1,250 k-points) on 4 vCPUs (AMD EPYC), summing to 3.2 min.", "r²SCAN+rVV10 relaxation in a fixed cell, 8 runs (cell with vacuum): from 14 s (24 atoms, 9 k-points, 5 steps) to 2.8 min (96 atoms, 4 k-points, 7 steps) on 16 vCPUs (AMD EPYC), summing to 8.3 min.", "r²SCAN+rVV10 single point with band energies, 4 runs (cell with vacuum): from 39 s (32 atoms, 16 k-points, bands at 20 k-points) to 4.6 min (96 atoms, 4 k-points, bands at 12 k-points) on 16 vCPUs (AMD EPYC), summing to 8.6 min.", "r²SCAN+rVV10 single point with band energies, 2 runs (8 atoms, bands at 1 k-point): 5 s (54 k-points) and 7 s (32 k-points) on 4 vCPUs (AMD EPYC).", "HSE06 single point with band energies (8 atoms, 54 k-points, bands at 1 k-point): 20 s on 16 vCPUs (AMD EPYC).", "HSE06 single point, 4 runs (cell with vacuum): from 30 s (24 atoms, 9 k-points) to 3.0 min (64 atoms, 2 k-points) on 16 vCPUs (AMD EPYC), summing to 7.0 min.", "Together these used 11 vCPU-hours.", "These runs were for 4 cuts of its faces together."]}}